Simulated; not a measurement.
{"formula": "CaNi2Al9", "space_group": "P6/mmm", "property": "relaxed structure and formation energy", "method": {"name": "r²SCAN", "program": "dft", "known_error": "On alloys and other crystals with few anions or none in our tests, it missed measured formation enthalpies by 0.05 eV per atom and volumes by 1.5% on average. Its competing phases and elements may have used any of our builds. Put on one zero, their energies agreed within 0.13 meV per atom in nine of ten, but about one magnetic run in fifty ended in another state."}, "notes": ["A learned potential took the relaxation's first steps, and DFT finished it. No distortion of lower symmetry was looked for, except any that an order of spins or orbitals brings, so the crystal may be unstable against one.", "The hull is built from a list of measured and predicted phases of these elements, in the same method. Most of those were relaxed by a learned potential and then loosely by DFT, which in a few left the potential's cell as it was.", "In our tests the cohesive energies of 22 transition metals missed by 0.4 eV per atom on average, and a compound carries its elements' errors in proportion.", "The states at the Fermi level are averaged over about 0.1 eV.", "A label such as Al1 counts that element's sites, in the structure's order.", "The formation energy is relative to fcc Ca, ferromagnetic fcc Ni and fcc Al.", "Our list of phases has no other structure of this formula, so none was compared."], "values": {"formation_energy_eV_per_atom": -0.363, "energy_above_hull_meV_per_atom": 9, "cohesive_energy_eV_per_atom": 4.01, "band_gap_eV": 0.0, "states_at_fermi_level_per_eV_per_atom": 0.32, "unenhanced_sommerfeld_coefficient_mJ_per_K2_per_mol_of_atoms": 0.76, "density_g_per_cm3": 3.23, "volume_Å3_per_atom": 17.16, "magnetic_order": "none", "dimensions_of_bonding": 3, "is_polar": false, "nearest_neighbours_Å": {"Ni–Al": 2.26, "Ca–Al": 3.46}, "neighbours": {"Ca": "12 Al at 3.46 Å and 2 Ca at 3.86 Å", "Ni": "9 Al (3 at 2.26 and 6 at 2.55 Å) [tricapped trigonal prism]", "Al1": "2 Ni at 2.26 Å (180° apart) and 8 Al at 2.80 Å", "Al2": "2 Ni at 2.55 Å (99° apart), 8 Al (4 at 2.80, 2 at 2.87 and 2 at 2.88 Å) and 2 Ca at 3.46 Å"}, "shortest_distances_of_other_pairs_Å": {"Ni–Ni": 3.86}, "lowest_mixture_of_other_formulas": [{"formula": "CaNi2Al8", "space_group": "Pbam", "share_of_atoms": 0.917, "formation_energy_eV_per_atom": -0.405, "structure_is_from": "the Materials Project"}, {"formula": "Al", "share_of_atoms": 0.083}], "energy_above_that_mixture_meV_per_atom": 9}, "structure": {"cell": {"a": 7.846, "c": 3.863}, "sites": [["Ca", "1a", 0, 0, 0], ["Ni", "2c", "1/3", "2/3", 0], ["Al", "3f", 0.5, 0, 0], ["Al", "6m", 0.211, 0.422, 0.5]], "relaxed_in": "r²SCAN", "before_relaxation": {"source": "a calculated one from the Alexandria database", "space_group": "P6/mmm", "cell": {"a": 7.893, "c": 3.89}, "sites": [["Ca", "1a", 0, 0, 0], ["Ni", "2c", "1/3", "2/3", 0], ["Al", "3f", 0.5, 0, 0], ["Al", "6m", 0.2099, 0.4198, 0.5]]}}, "notes_on_the_results": {"notes": ["The relaxed crystal is itself among the listed phases, one built by analogy with a form of CaCo₂Al₉.", "No lower state came from starting with parallel or opposed spins."]}, "run_times": {"relaxation_and_ground_state": ["The learned potential PET-OMat, first guess at the structure, which DFT may not use (12 atoms): 10 s on 4 vCPUs (AMD EPYC).", "r²SCAN single point, 8 runs (12 atoms): from 8 s (225 k-points, light settings) to 16 s (225 k-points, spin-polarised, light settings) on 4 vCPUs (AMD EPYC), summing to 91 s.", "r²SCAN single point, 3 runs (24 atoms, spin-polarised, light settings): from 7 s (5×5×5 k-mesh) to 15 s (162 k-points) on 16 vCPUs (AMD EPYC), summing to 30 s.", "r²SCAN relaxation, 2 runs (12 atoms): 9 s (250 k-points, 7 steps) and 9 s (637 k-points, 4 steps) on 16 vCPUs (AMD EPYC).", "r²SCAN single point with band energies (12 atoms, 250 k-points, bands at 128 k-points): 7 s on 16 vCPUs (AMD EPYC).", "Together these used 21 vCPU-minutes."]}}